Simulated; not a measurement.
{"material": "amorphous SiO₂/largely crystalline HfO₂ with an oxide layer of 50% Ag and 50% Dy", "family": "dipole layers between amorphous silica and largely crystalline hafnia", "design": {"dopant": "Ag", "codopant": "Dy", "share": 50}, "added_cations_1e14_per_cm2": {"Ag": 3.63, "Dy": 3.63}, "method": "Learned potentials made this structure. NEP89 quenched the two films, and PET-MAD relaxed them, and then, with every mass set to 25 u, melted the middle of the stack at 5000 K, held it at 3200 K for 4.5 ps, cooled it to 1400 K in 9 ps and then to 100 K, and relaxed it. r²SCAN in our DFT code at 500 eV (PAW, Γ point, dipole correction) then relaxed it for up to 12 steps, towards 0.12 eV/Å. Atoms tagged 0 stayed where the potentials put them, and those tagged 2 moved as one body. The undoped stacks' and crystalline oxides' values were calculated beforehand in our DFT code, with the same PAW files. A threshold shift is the vacuum step of a blank, which is the same stack with a layer of HfO₂, less this stack's. The learned potential is poor for open 4f shells, so it melted Y in place of Dy, and only the DFT relaxation tells the two apart. There Dy is trivalent, with its 4f electrons held in the core, so their levels are left out of the gap.", "check_against_measurements": "This method missed its check: for six elements, differences between mean shifts were 0.32 V off, where 0.25 was allowed and predicting no change gives 0.44. That supports a large change's direction, and not its size. The other quantities are unchecked. No measured shift was compared for Ag. Measured with Dy alone, in other stacks: about −0.25 V from a 1 nm cap, of which an unknown share reached the interface (Van Elshocht et al., Journal of Vacuum Science and Technology B 27, 209, 2009).", "limits": "There is no silicon channel, gate metal or fixed charge, and the layer was put at the interface by hand. The potentials have no explicit long-range electrostatics. PET-MAD's energies favour large dipoles more than r²SCAN's do, so it probably exaggerates differences between layers. The slab's free faces can set its gap. The melt's height is fixed by an assumed volume for each oxide, which the added thickness mostly repeats.", "note": "This is one small glass. Its step scatters from glass to glass by 0.6 to 1.2 V, depending on the layer, so only the mean of many is a prediction. A state's shares are as our DFT code divides it among the atoms, and another division would give other shares.", "caution": "Some of these results are doubtful; see the notes after them.", "zero_of_the_shifts": "The blank only adds HfO₂ to HfO₂, which should shift nothing, yet its vacuum step lies 0.26 ± 0.05 V from that of the stack with no layer, for an unknown cause. So the zero of these shifts is unsure by about that much, and those from the blank were mostly more negative than the measured ones.", "threshold_shift_of_all_cells_V": {"mean": -0.834, "standard_error": 0.084, "cells": 120, "mean_from_the_stack_with_no_layer": -0.566}, "r2SCAN": {"vacuum_step_hafnia_less_silica_eV": 0.118, "slab_gap_eV": 2.235, "highest_filled_state_shares": {"O": 0.4, "Si": 0.0, "Hf": 0.04, "Ag": 0.55, "Dy": 0.0}, "lowest_empty_state_shares": {"O": 0.55, "Si": 0.43, "Hf": 0.0, "Ag": 0.03, "Dy": 0.0}, "threshold_shift_V": -1.541, "largest_force_left_eV_per_angstrom": 0.097, "dopants": {"Ag": {"effective_coordination_number": 3.49, "oxygen_bond_angstrom": 2.304, "share_of_its_oxygens_on_Si": 0.44, "share_of_its_oxygens_on_Hf": 0.62}, "Dy": {"effective_coordination_number": 5.07, "oxygen_bond_angstrom": 2.257, "share_of_its_oxygens_on_Si": 0.41, "share_of_its_oxygens_on_Hf": 0.65}}, "Si_O_Si_bridges": 42, "oxygens_on_one_Si": 11, "O_O_bonds": 0}, "structure_from_the_learned_potentials": {"cell_angstrom": [10.5, 10.5, 29.0], "elements": "O O Si O O O O O O Si Si O Si Si Si O O O Si O O O Si O O O Si Si O O Si O O O Si O Si O O Si O O O O O Si O Si O Si Si O O Si Si Si O O O O O Si O O O O Si Si O O O O Hf Hf O Hf O O Hf O Hf O O Hf Hf O Hf O Hf O O O O O O Hf O O O O O Hf O Hf O O Hf Hf O O Hf O O O O O O O O O Hf O O O O Hf O O Hf Hf Hf O O Hf O Hf Hf O O O O O Hf O Ag O O Ag O O O Ag O Dy Dy Dy O Dy O Ag", "tags": "1000010001111101010001000001111010010001110111011001110010010001001010101112121211112221212222111111221111212121222121221211221211112222222211221111111111111111", "positions_angstrom": [[5.197, 4.473, 10.251], [2.27, 1.735, 8.51], [4.449, 5.534, 6.313], [8.019, 7.15, 5.32], [8.524, 3.012, 6.544], [1.51, 3.778, 9.823], [5.318, 6.712, 5.572], [0.569, 9.319, 8.76], [6.514, 10.289, 7.81], [3.049, 0.815, 9.517], [3.8, 8.833, 13.45], [5.926, 8.883, 9.979], [8.354, 8.798, 13.644], [3.963, 1.208, 12.563], [6.81, 8.898, 8.628], [8.725, 2.417, 13.605], [5.598, 1.404, 5.947], [8.345, 9.018, 9.232], [6.651, 0.181, 6.212], [6.735, 7.722, 7.518], [9.37, 0.597, 7.964], [3.298, 2.566, 13.138], [8.494, 4.187, 7.657], [1.124, 5.967, 8.436], [9.398, 8.479, 7.011], [2.342, 7.92, 7.289], [1.857, 1.486, 6.922], [10.384, 3.415, 10.098], [2.693, 3.319, 15.627], [2.731, 7.641, 13.101], [9.938, 2.831, 14.528], [7.057, 4.287, 8.358], [4.41, 5.73, 12.363], [2.818, 5.676, 6.219], [5.484, 4.293, 8.702], [2.266, 5.029, 13.537], [4.62, 2.615, 6.445], [8.17, 0.663, 5.775], [8.886, 5.684, 7.241], [6.297, 8.303, 11.479], [8.139, 2.214, 17.629], [6.484, 6.717, 11.158], [1.88, 10.378, 6.69], [5.074, 8.582, 12.482], [9.88, 9.403, 13.66], [1.224, 5.375, 9.967], [4.791, 5.529, 7.908], [2.862, 6.131, 12.508], [7.631, 8.919, 12.159], [1.972, 9.331, 7.924], [1.638, 6.504, 6.969], [10.227, 5.059, 10.659], [3.574, 1.233, 10.891], [5.738, 5.318, 11.55], [9.27, 1.555, 6.64], [6.573, 7.714, 5.898], [3.234, 10.332, 13.073], [0.367, 1.914, 6.364], [4.869, 4.063, 5.713], [0.821, 2.908, 13.691], [4.868, 2.918, 8.047], [9.285, 6.987, 6.359], [3.149, 9.836, 8.916], [6.762, 4.437, 12.357], [9.59, 3.572, 8.685], [6.321, 9.27, 5.426], [2.296, 3.463, 14.071], [9.541, 9.507, 8.267], [5.518, 1.274, 12.733], [3.066, 2.214, 6.125], [2.157, 6.168, 11.016], [0.346, 6.641, 5.967], [4.654, 4.379, 19.494], [8.122, 2.092, 19.634], [9.551, 0.653, 19.986], [3.033, 0.735, 22.143], [6.83, 3.676, 19.431], [8.283, 9.826, 21.664], [6.195, 7.248, 18.341], [6.531, 7.421, 23.677], [9.967, 3.292, 17.296], [4.87, 2.97, 17.915], [10.253, 5.909, 20.004], [6.562, 3.579, 17.073], [10.032, 5.982, 22.154], [3.029, 4.608, 23.628], [8.286, 3.318, 23.25], [6.513, 0.86, 20.035], [4.784, 8.569, 23.248], [0.778, 4.924, 17.802], [1.284, 7.098, 21.862], [4.781, 1.853, 21.857], [4.783, 7.1, 21.859], [3.03, 9.859, 23.611], [6.845, 7.302, 16.495], [4.904, 10.086, 19.472], [1.877, 10.275, 16.623], [4.106, 8.774, 15.038], [8.345, 7.172, 13.956], [2.094, 7.39, 17.168], [10.031, 7.42, 23.677], [3.033, 5.982, 22.154], [4.563, 0.091, 17.466], [1.356, 4.149, 19.611], [3.249, 0.519, 19.938], [3.046, 3.136, 19.501], [6.532, 5.985, 22.151], [3.304, 8.936, 16.851], [10.036, 2.168, 23.67], [8.362, 4.907, 17.553], [8.283, 8.572, 23.249], [0.108, 8.618, 19.055], [8.288, 4.577, 21.671], [1.287, 1.852, 21.852], [1.278, 9.824, 21.664], [6.868, 4.601, 15.35], [6.535, 9.864, 23.62], [4.381, 8.268, 18.585], [4.788, 9.825, 21.665], [10.037, 4.61, 23.628], [0.337, 6.95, 18.012], [3.033, 2.165, 23.677], [8.3, 7.258, 18.894], [10.171, 1.763, 15.779], [4.778, 4.574, 21.671], [4.782, 3.318, 23.252], [7.648, 9.658, 14.822], [6.533, 4.611, 23.622], [8.219, 6.143, 15.703], [8.335, 5.291, 19.57], [8.768, 9.304, 19.279], [6.292, 1.999, 15.815], [8.281, 7.101, 21.86], [10.035, 0.733, 22.144], [6.533, 2.171, 23.673], [1.283, 8.568, 23.248], [6.533, 0.735, 22.145], [3.035, 7.418, 23.68], [10.032, 9.862, 23.619], [8.284, 1.852, 21.857], [1.003, 2.42, 18.21], [9.608, 3.505, 19.497], [1.285, 3.317, 23.25], [1.283, 4.573, 21.669], [1.234, 0.061, 19.185], [10.097, 2.113, 10.863], [9.711, 4.217, 15.401], [10.002, 0.554, 12.255], [5.243, 5.45, 17.823], [6.72, 9.254, 18.678], [8.855, 10.073, 17.448], [3.191, 5.324, 16.711], [2.967, 5.575, 19.966], [6.666, 2.814, 13.796], [10.281, 9.941, 15.838], [6.83, 0.02, 16.574], [6.404, 6.046, 20.064], [3.03, 1.904, 17.497], [9.813, 7.332, 16.392], [8.834, 5.657, 12.311]]}, "structure_after_r2SCAN": {"cell_angstrom": [10.5, 10.5, 29.0], "elements": "O O Si O O O O O O Si Si O Si Si Si O O O Si O O O Si O O O Si Si O O Si O O O Si O Si O O Si O O O O O Si O Si O Si Si O O Si Si Si O O O O O Si O O O O Si Si O O O O Hf Hf O Hf O O Hf O Hf O O Hf Hf O Hf O Hf O O O O O O Hf O O O O O Hf O Hf O O Hf Hf O O Hf O O O O O O O O O Hf O O O O Hf O O Hf Hf Hf O O Hf O Hf Hf O O O O O Hf O Ag O O Ag O O O Ag O Dy Dy Dy O Dy O Ag", "tags": "1000010001111101010001000001111010010001110111011001110010010001001010101112121211112221212222111111221111212121222121221211221211112222222211221111111111111111", "positions_angstrom": [[5.16, 4.442, 10.24], [2.27, 1.735, 8.51], [4.449, 5.534, 6.313], [8.019, 7.15, 5.32], [8.524, 3.012, 6.544], [1.584, 3.761, 9.688], [5.318, 6.712, 5.572], [0.569, 9.319, 8.76], [6.514, 10.289, 7.81], [2.976, 0.795, 9.541], [3.73, 8.757, 13.39], [5.867, 8.864, 9.924], [8.281, 8.71, 13.501], [3.878, 1.123, 12.554], [6.81, 8.898, 8.628], [8.642, 2.214, 13.33], [5.598, 1.404, 5.947], [8.343, 9.014, 9.225], [6.651, 0.181, 6.212], [6.735, 7.722, 7.518], [9.37, 0.597, 7.964], [3.244, 2.469, 13.173], [8.494, 4.187, 7.657], [1.124, 5.967, 8.436], [9.398, 8.479, 7.011], [2.342, 7.92, 7.289], [1.857, 1.486, 6.922], [10.49, 3.335, 10.025], [2.429, 3.222, 15.575], [2.696, 7.534, 13.069], [9.791, 2.694, 14.312], [7.057, 4.287, 8.358], [4.414, 5.623, 12.408], [2.818, 5.676, 6.219], [5.484, 4.293, 8.702], [2.186, 4.92, 13.452], [4.62, 2.615, 6.445], [8.17, 0.663, 5.775], [8.886, 5.684, 7.241], [6.219, 8.267, 11.416], [7.882, 2.101, 17.413], [6.403, 6.687, 11.088], [1.88, 10.378, 6.69], [5.0, 8.526, 12.42], [9.825, 9.241, 13.515], [1.278, 5.332, 9.942], [4.791, 5.529, 7.908], [2.86, 6.028, 12.492], [7.557, 8.916, 12.034], [1.972, 9.331, 7.924], [1.638, 6.504, 6.969], [10.325, 4.94, 10.68], [3.461, 1.231, 10.911], [5.729, 5.274, 11.538], [9.27, 1.555, 6.64], [6.573, 7.714, 5.898], [3.133, 10.241, 13.012], [0.367, 1.914, 6.364], [4.869, 4.063, 5.713], [0.705, 2.808, 13.525], [4.868, 2.918, 8.047], [9.285, 6.987, 6.359], [3.149, 9.836, 8.916], [6.803, 4.39, 12.264], [9.59, 3.572, 8.685], [6.321, 9.27, 5.426], [2.153, 3.36, 14.006], [9.541, 9.507, 8.267], [5.437, 1.159, 12.633], [3.066, 2.214, 6.125], [2.235, 6.107, 10.965], [0.346, 6.641, 5.967], [4.358, 4.285, 19.279], [7.841, 1.977, 19.41], [9.253, 0.543, 19.775], [2.721, 0.637, 21.918], [6.55, 3.572, 19.204], [7.97, 9.729, 21.44], [5.894, 7.138, 18.123], [6.219, 7.324, 23.453], [9.699, 3.188, 17.084], [4.593, 2.865, 17.722], [9.948, 5.803, 19.782], [6.279, 3.456, 16.876], [9.72, 5.885, 21.93], [2.716, 4.51, 23.403], [7.974, 3.22, 23.026], [6.214, 0.765, 19.811], [4.472, 8.472, 23.024], [0.484, 4.824, 17.592], [0.972, 7.001, 21.637], [4.469, 1.755, 21.633], [4.471, 7.003, 21.635], [2.718, 9.761, 23.386], [6.553, 7.233, 16.268], [4.622, 9.989, 19.282], [1.631, 10.205, 16.438], [4.044, 8.726, 14.97], [8.145, 7.085, 13.767], [1.789, 7.348, 16.934], [9.719, 7.323, 23.452], [2.721, 5.884, 21.93], [4.307, 0.005, 17.285], [1.051, 4.037, 19.408], [2.955, 0.434, 19.682], [2.756, 3.038, 19.328], [6.22, 5.887, 21.927], [3.045, 8.868, 16.692], [9.724, 2.07, 23.446], [8.084, 4.794, 17.322], [7.971, 8.474, 23.025], [-0.215, 8.475, 18.879], [7.976, 4.479, 21.447], [0.975, 1.754, 21.628], [0.966, 9.726, 21.439], [6.605, 4.485, 15.153], [6.223, 9.766, 23.396], [4.089, 8.166, 18.391], [4.476, 9.727, 21.44], [9.725, 4.513, 23.404], [0.062, 6.841, 17.805], [2.721, 2.067, 23.453], [7.975, 7.133, 18.667], [9.969, 1.644, 15.578], [4.466, 4.477, 21.447], [4.47, 3.22, 23.028], [7.628, 9.586, 14.694], [6.221, 4.513, 23.398], [7.917, 6.057, 15.523], [8.031, 5.179, 19.348], [8.457, 9.179, 19.104], [6.081, 1.866, 15.616], [7.969, 7.004, 21.636], [9.722, 0.635, 21.92], [6.22, 2.073, 23.449], [0.971, 8.47, 23.024], [6.22, 0.638, 21.921], [2.723, 7.321, 23.456], [9.72, 9.764, 23.395], [7.972, 1.754, 21.633], [0.699, 2.321, 18.035], [9.309, 3.408, 19.28], [0.973, 3.219, 23.026], [0.971, 4.475, 21.445], [0.936, -0.096, 18.97], [10.353, 1.941, 10.678], [9.466, 4.075, 15.15], [10.048, 0.409, 12.108], [4.982, 5.337, 17.59], [6.426, 9.136, 18.494], [8.552, 9.977, 17.294], [2.893, 5.309, 16.53], [2.66, 5.486, 19.717], [6.605, 2.701, 13.645], [10.02, 9.864, 15.709], [6.558, -0.129, 16.384], [6.084, 5.938, 19.841], [2.753, 1.775, 17.397], [9.512, 7.214, 16.212], [8.88, 5.615, 12.227]]}, "notes_on_the_results": {"known_limit": "Where our DFT code holds a lanthanide's 4f shell in the core, it uses pslibrary's PAW files with an added f projector. That projector was set by agreement with VASP, so a repeat in VASP isn't wholly independent. "}, "run_times": ["melt and quench of 2 cells with the learned potential PET-MAD, 64 runs (160 atoms): 2,062 to 4,887 s each on 4 vCPUs (AMD EPYC, Intel Xeon).", "r²SCAN relaxation in our DFT code, 120 runs (160 atoms): 135 to 909 s each on 16 vCPUs (AMD EPYC, Intel Xeon).", "HSE06 single point in our DFT code, 3 runs (160 atoms): 547 to 818 s each on 16 vCPUs (AMD EPYC)."]}